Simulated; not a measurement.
{"formula": "NaTmMgCl6", "space_group": "P-31c", "property": "Bader charges", "method": {"name": "r²SCAN+rVV10, with Bader's analysis of the density", "program": "our DFT code", "known_error": "In our tests on ten compounds of lanthanides with 4f in the core, our DFT code's charge on the lanthanide was 0.03 to 0.08 e higher than VASP's, and no other element's differed by more."}, "notes": ["A Bader charge is not an oxidation state: in a salt it's usually smaller, and in an alloy it also counts how the atoms share the space.", "Our own script averages the atoms' charges, and gives any maximum of the density on a bond between two like atoms of a non-metal or metalloid to those atoms.", "The remaining notes are on the crystal's structure and ground state.", "Tm is calculated as trivalent, with its 4f electrons held in the core, so their moment and levels are left out. Its PAW file is pslibrary's, regenerated with an added f projector that was set by agreement with VASP.", "Tm's empty 4f level may really lie below the conduction band, and narrow the gap.", "The gap in r²SCAN+rVV10 is usually too narrow, unless a real 4f level lies inside it."], "structure": {"cell": {"a": 6.516, "c": 12.044}, "sites": [["Na", "2b", 0, 0, 0], ["Tm", "2c", "1/3", "2/3", 0.25], ["Mg", "2d", "2/3", "1/3", 0.25], ["Cl", "12i", 0.0106, 0.3598, 0.6312]], "relaxed_in": "r²SCAN+rVV10", "starting_structure": "a calculated one from the Alexandria database"}, "values": {"mean_charges_e": {"Na": 0.89, "Tm": 2.14, "Mg": 1.74, "Cl": -0.8}, "mean_basin_volumes_Å3": {"Na": 9.4, "Tm": 13.7, "Mg": 5.5, "Cl": 32.1}}, "ground_state": {"method": "r²SCAN+rVV10", "program": "our DFT code", "energy_above_hull_meV_per_atom": 0, "magnetic_order_without_4f_moments": "none"}, "run_times": {"this_property": ["Our DFT code, r²SCAN+rVV10 single point with Bader charges (18 atoms, 108 k-points): 7 s on 16 vCPUs (AMD EPYC)."]}}